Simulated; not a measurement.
{"formula": "ZrS2", "space_group": "P-3m1", "property": "spin–orbit splittings at the band edges", "method": {"name": "r²SCAN with spin–orbit coupling", "program": "dft", "known_error": "In our tests on 11 semiconductors with no atom heavier than tellurium, r²SCAN's split-off energies were typically 5% under the measured ones (in Carrier and Wei, arXiv:cond-mat/0403409), while its gaps are usually too narrow, and its spin splittings have had only one test against measurement (Sakano et al., arXiv:1205.3005)."}, "notes": ["The bands, and so the gap, were made self-consistent with spin–orbit coupling, with no atom moved.", "The crystal has an inversion, which with time reversal keeps every level twofold, so no band's spins are split.", "Coordinates of k are in the reciprocal axes of the conventional cell.", "The remaining notes are on the crystal's structure and ground state.", "A crystal with this formula and space group has been made, but this one began from another, predicted structure, and needn't have the same arrangement of atoms.", "The gap in r²SCAN+rVV10 is typically 20 to 30% too narrow, by our tests."], "values": {"r²SCAN_gap_without_the_coupling_eV": 1.18, "r²SCAN_gap_with_the_coupling_eV": 1.18, "valence_top_at": "near k = (0.06, 0.03, 0)", "conduction_bottom_at": "L", "valence_spin_splitting_meV": 0, "valence_spin_splitting_coefficient_α_eV_Å": 0, "conduction_spin_splitting_meV": 0, "conduction_spin_splitting_coefficient_α_eV_Å": 0}, "measured": ["Measured: band gap 1.7 eV.", "Measured: band gap 1.7 eV (1T)."], "structure": {"cell": {"a": 3.674, "c": 5.862}, "sites": [["Zr", "1a", 0, 0, 0], ["S", "2d", "1/3", "2/3", 0.2461]], "relaxed_in": "r²SCAN+rVV10", "starting_structure": "a guess, made by putting other elements into another crystal's structure, and relaxing or resizing it with learned potentials"}, "ground_state": {"method": "r²SCAN+rVV10", "program": "dft", "energy_above_hull_meV_per_atom": 0, "magnetic_order": "none"}, "notes_on_the_results": {"notes": ["Without the coupling, neither edge is a threefold level that lies clear of the other bands, so no split-off energy is given.", "The remaining notes are on the crystal's structure and ground state.", "The crystal's relaxation began in space group P-3m1 with 9 atoms in the primitive cell, and ended within 0.03 Å of a smaller cell in that group."]}, "run_times": {"this_property": ["r²SCAN single point, 2 runs (3 atoms): 3 s (144 k-points) and 4 s (700 k-points) on 4 vCPUs (AMD EPYC).", "r²SCAN single point with band energies, 2 runs (3 atoms, 144 k-points): 4 s (bands at 41 k-points) and 6 s (bands at 127 k-points) on 4 vCPUs (AMD EPYC).", "r²SCAN+SOC single point with band energies (3 atoms, 144 k-points, with a search for the band edges over many further k-points): 6 s on 4 vCPUs (AMD EPYC).", "Together these used 92 vCPU-seconds."]}}